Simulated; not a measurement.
{"formula": "Mg2Pb", "space_group": "Pnma", "property": "plasma frequency and Fermi velocity", "method": {"name": "r²SCAN", "program": "The DFT code and BoltzTraP2 26.3.1", "known_error": "In our tests on 28 metals, its plasma frequencies missed the measured ones by 13% in the median and were mostly too high, most of all in the magnets Fe and FeSn, at 1.7 and 2.6 times the measured."}, "notes": ["BoltzTraP2 interpolated the bands from 822 irreducible k-points. The sums over the Fermi surface are at 300 K, without spin–orbit coupling. The plasma frequency is Drude's, unscreened. All electrons are taken to have one mean free path λ, which isn't calculated. Correlations that make electrons heavier are left out.", "The remaining notes are on the crystal's structure and ground state.", "A real form can lie above another if it is made at high pressure or temperature. DFT can also misrank two forms, as r²SCAN puts rutile above anatase, and hcp Co above bcc."], "structure": {"cell": {"a": 7.619, "b": 4.51, "c": 8.636}, "sites": [["Mg", "4c", 0.0419, 0.25, 0.1691], ["Mg", "4c", 0.1326, 0.25, 0.5541], ["Pb", "4c", 0.2459, 0.25, 0.868]], "relaxed_in": "r²SCAN", "starting_structure": "a calculated one from the Materials Project"}, "values": {"plasma_frequency_eV": 3.46, "rms_fermi_velocity_1e5_m_per_s": 7.02, "resistivity_times_mean_free_path_1e-16_ohm_m2": 30.2, "lowest_plasma_frequency_eV": 3.03, "highest_plasma_frequency_eV": 3.77, "resistivity_times_mean_free_path_along_best_axis_1e-16_ohm_m2": 25.9, "resistivity_times_mean_free_path_along_worst_axis_1e-16_ohm_m2": 38.4}, "ground_state": {"method": "r²SCAN", "program": "dft", "energy_above_hull_meV_per_atom": 65, "magnetic_order": "none"}, "notes_on_the_results": {"notes": ["The plasma frequency is 3.77 eV along b, 3.55 along a and 3.03 along c, with a root mean square of 3.46. On their own k-mesh, these sums have 0.23 states per eV and atom at the Fermi level.", "The resistivity times λ is 25.9 × 10⁻¹⁶ Ω m² along b, 28.8 along a and 38.4 along c, with a harmonic mean of 30.2.", "The remaining notes are on the crystal's structure and ground state.", "The crystal lies 65 meV per atom above another structure of this formula, a measured one (COD 8101623) in space group Fm-3m."]}, "run_times": {"this_property": ["r²SCAN single point with band energies, 7 runs (12 atoms, 168 k-points): from 9 s (bands at 60 k-points) to 26 s (bands at 822 k-points) on 16 vCPUs (AMD EPYC), summing to 1.9 min.", "BoltzTraP2, band interpolation and Boltzmann transport, 4 runs (12 atoms, 9 bands): from 5 s (138 irreducible k-points) to 7 s (822 irreducible k-points) on 4 vCPUs (AMD EPYC), summing to 23 s.", "Together these used 31 vCPU-minutes."]}}